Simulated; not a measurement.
{"formula": "SrCaZnSbP", "space_group": "Cmc2_1", "property": "Mössbauer parameters", "of": {"nucleus": "121Sb"}, "method": {"name": "r²SCAN+rVV10", "program": "dft", "known_error": "In our tests its isomer shifts missed 16 measured ones by 0.5 mm/s on average, and its quadrupole couplings missed 83 measured ones of various elements, three of them Sb's, by 10% in the median."}, "notes": ["The parameters are for atoms at rest. Velocities are for the γ ray of 37.13 keV. The coupling is eQVzz, for the ground level's tabulated quadrupole moment Q of −543 mb (Stone, IAEA, INDC(NDS)-0833, 2021).", "The isomer shift is against InSb, from the density at the nucleus by a straight line that is fitted to the measured shifts of 16 sites. In our tests that line put InSb itself at +0.47 mm/s, and not at zero. How well it ranks similar crystals hasn't been tested.", "Spin–orbit coupling is left out, which can move the gradients at and beside Sb. In our tests it moved some heavy elements' by next to nothing, and Bi's in Bi₂Se₃ by over half."], "caution": "The crystal's structure or ground state is in some doubt; see the notes after the results.", "structure": {"cell": {"a": 4.272, "b": 17.81, "c": 7.123}, "sites": [["Sr", "4a", 0, 0.0093, 0], ["Ca", "4a", 0, 0.1915, 0.2372], ["Zn", "4a", 0, 0.3642, 0.0627], ["Sb", "4a", 0, 0.1708, 0.7522], ["P", "4a", 0, 0.4225, 0.7712]], "relaxed_in": "r²SCAN+rVV10", "starting_structure": "a calculated one from the Open Quantum Materials Database"}, "values": {"sites": {"Sb": {"isomer_shift_mm_per_s": 1.23, "quadrupole_coupling_mm_per_s": 4.03, "Vzz_1e21_V_per_m2": -9.19, "asymmetry": 0.14, "Vzz_axis": "at 85° to its shortest bond (to Zn)"}}}, "ground_state": {"method": "r²SCAN+rVV10", "program": "dft", "energy_above_hull_meV_per_atom": 55, "magnetic_order": "none"}, "notes_on_the_results": {"notes": ["By Löwdin's projections, Sb's valence shell holds 1.63 s and 4.32 p electrons, of which the p orbital along the axis of Vzz holds 1.49 electrons, and the two across it 1.41 each on average. These counts move charge from anions to cations, so they compare only between sites with like neighbours, and to about 0.03 electron. In our tests an imbalance of under 0.2 electron followed the gradient poorly. In a few test crystals an s electron was worth about −19 mm/s of shift, and a p electron +1.", "The remaining notes are on the crystal's structure and ground state.", "In r²SCAN+rVV10, a gap as narrow as this crystal's is often half the real one, or less."]}, "run_times": {"this_property": ["r²SCAN+rVV10 single point with electric field gradients (10 atoms, 162 k-points): 38 s on 4 vCPUs (AMD EPYC).", "r²SCAN+rVV10 single point (10 atoms, 162 k-points): 44 s on 4 vCPUs (AMD EPYC).", "Together these used 5.5 vCPU-minutes."]}}